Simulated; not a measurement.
{"material": "amorphous SiO₂/largely crystalline HfO₂ with an oxide layer of 50% Ga and 50% Zr", "family": "dipole layers between amorphous silica and largely crystalline hafnia", "design": {"dopant": "Zr", "codopant": "Ga", "share": 50}, "added_cations_1e14_per_cm2": {"Ga": 3.63, "Zr": 3.63}, "method": "Learned potentials made this structure. NEP89 quenched the two films, and PET-MAD relaxed them, and then, with every mass set to 25 u, melted the middle of the stack at 5000 K, held it at 3200 K for 4.5 ps, cooled it to 1400 K in 9 ps and then to 100 K, and relaxed it. r²SCAN at 500 eV (PAW, Γ point, dipole correction) then relaxed it for up to 12 steps, towards 0.12 eV/Å. Atoms tagged 0 stayed where the potentials put them, and those tagged 2 moved as one body. The undoped stacks' and crystalline oxides' values were calculated beforehand in the DFT code, with the same PAW files. A threshold shift is the vacuum step of a blank, which is the same stack with a layer of HfO₂, less this stack's.", "check_against_measurements": "This method missed its check: for six elements, differences between mean shifts were 0.32 V off, where 0.25 was allowed and predicting no change gives 0.44. That supports a large change's direction, and not its size. The other quantities are unchecked. No measured shift was compared for Ga. No measured shift was compared for Zr.", "limits": "There is no silicon channel, gate metal or fixed charge, and the layer was put at the interface by hand. The potentials have no explicit long-range electrostatics. PET-MAD's energies favour large dipoles more than r²SCAN's do, so it probably exaggerates differences between layers. The slab's free faces can set its gap. The melt's height is fixed by an assumed volume for each oxide, which the added thickness mostly repeats.", "note": "This is one small glass. Its step scatters from glass to glass by 0.6 to 1.2 V, depending on the layer, so only the mean of many is a prediction. A state's shares are as the DFT code divides it among the atoms, and another division would give other shares.", "zero_of_the_shifts": "The blank only adds HfO₂ to HfO₂, which should shift nothing, yet its vacuum step lies 0.26 ± 0.05 V from that of the stack with no layer, for an unknown cause. So the zero of these shifts is unsure by about that much, and those from the blank were mostly more negative than the measured ones.", "threshold_shift_of_all_cells_V": {"mean": 0.006, "standard_error": 0.062, "cells": 125, "mean_from_the_stack_with_no_layer": 0.278}, "r2SCAN": {"vacuum_step_hafnia_less_silica_eV": -3.243, "slab_gap_eV": 3.314, "highest_filled_state_shares": {"O": 0.96, "Si": 0.02, "Hf": 0.0, "Zr": 0.0, "Ga": 0.02}, "lowest_empty_state_shares": {"O": 0.4, "Si": 0.0, "Hf": 0.6, "Zr": 0.0, "Ga": 0.0}, "threshold_shift_V": 1.298, "largest_force_left_eV_per_angstrom": 0.103, "dopants": {"Ga": {"effective_coordination_number": 4.0, "oxygen_bond_angstrom": 1.861, "share_of_its_oxygens_on_Si": 0.47, "share_of_its_oxygens_on_Hf": 0.47}, "Zr": {"effective_coordination_number": 4.92, "oxygen_bond_angstrom": 2.066, "share_of_its_oxygens_on_Si": 0.43, "share_of_its_oxygens_on_Hf": 0.57}}, "Si_O_Si_bridges": 40, "oxygens_on_one_Si": 16, "O_O_bonds": 0}, "structure_from_the_learned_potentials": {"cell_angstrom": [10.5, 10.5, 29.0], "elements": "O O O O O Si Si O Si Si Si Si O O O O O O Si O O O Si O Si Si O Si Si O O O O O O Si O O O O Si O O O O Si Si Si O O O Si Si Si O O O O O O O Si O O O Si O O Si Si O O Hf Hf O Hf Hf O Hf O O O O O Hf O O O O Hf O O Hf Hf Hf Hf Hf O Hf O O Hf Hf O O O O O O O O Hf O O Hf O Hf O O O O O Hf O O Hf O O O O O Hf O O O O Hf O Hf O O O Hf O O Zr O Zr O Ga Zr Ga Ga O O O O O O O O Zr O O O Ga", "tags": "1110001010101101001111000100110001011100111010110101001111011100011100002121211222111211111221211111222121112222222222212111111221222111211212221111111111111111111111", "positions_angstrom": [[7.214, 0.62, 9.502], [0.99, 8.057, 9.135], [8.089, 8.734, 12.238], [3.056, 2.138, 5.263], [9.836, 2.84, 7.556], [6.588, 8.017, 8.513], [9.463, 8.598, 11.415], [6.633, 6.939, 7.309], [2.587, 8.228, 9.177], [5.746, 5.693, 6.821], [5.819, 2.037, 13.156], [9.728, 3.36, 6.002], [9.382, 9.833, 10.36], [4.979, 0.776, 13.611], [7.892, 8.933, 8.358], [3.036, 7.699, 13.359], [4.562, 0.267, 6.43], [6.863, 2.815, 7.496], [5.716, 6.91, 11.362], [1.345, 6.055, 10.884], [6.714, 1.568, 11.917], [6.401, 7.242, 9.936], [1.737, 2.535, 6.097], [1.404, 1.349, 7.173], [3.181, 6.99, 6.676], [0.384, 6.68, 9.745], [0.522, 5.616, 8.505], [4.098, 9.515, 7.297], [10.211, 2.337, 10.962], [8.174, 7.649, 15.092], [2.936, 9.624, 8.449], [5.341, 8.984, 8.186], [10.031, 4.957, 6.127], [0.204, 3.81, 11.392], [1.696, 6.51, 6.275], [1.13, 4.953, 12.024], [3.087, 8.088, 10.661], [5.262, 7.432, 17.014], [3.284, 7.019, 8.311], [5.412, 4.876, 8.182], [3.497, 8.644, 12.112], [0.53, 1.826, 9.642], [4.597, 5.718, 11.292], [1.871, 3.975, 6.865], [5.113, 3.491, 12.653], [6.883, 3.196, 5.901], [10.15, 4.908, 14.571], [1.717, 9.806, 15.503], [3.531, 8.483, 6.174], [0.438, 5.602, 13.33], [0.426, 2.668, 5.141], [4.12, 4.797, 12.548], [5.512, 3.273, 8.296], [0.095, 1.511, 8.129], [9.536, 7.181, 10.519], [6.734, 6.322, 12.56], [1.243, 0.46, 14.454], [8.61, 4.696, 14.166], [6.562, 4.777, 5.772], [2.87, 10.112, 12.269], [8.638, 2.552, 10.521], [8.481, 10.204, 9.1], [9.449, 0.382, 8.031], [4.343, 6.039, 6.096], [8.344, 2.953, 5.294], [7.133, 1.941, 10.42], [5.892, 2.843, 9.813], [4.53, 5.534, 13.963], [0.892, 5.282, 6.967], [4.426, 1.811, 6.054], [4.299, 2.592, 7.477], [5.72, 2.302, 5.206], [7.403, 1.785, 23.429], [0.633, 2.93, 19.684], [2.15, 0.642, 23.848], [2.146, 5.318, 17.917], [3.902, 1.792, 23.428], [5.672, 6.915, 19.586], [0.477, 7.671, 19.776], [2.147, 5.895, 23.856], [0.4, 3.045, 21.85], [9.15, 8.335, 23.798], [5.771, 8.315, 14.618], [0.854, 8.482, 15.464], [3.942, 3.035, 19.695], [5.655, 0.641, 23.852], [3.31, 9.463, 15.435], [2.751, 6.251, 16.341], [2.156, 4.278, 20.11], [9.074, 10.402, 18.348], [7.727, 1.431, 18.582], [0.398, 5.57, 22.042], [3.898, 7.045, 23.426], [9.781, 7.726, 16.358], [9.151, 9.703, 22.319], [5.786, 5.62, 17.831], [7.416, 8.016, 19.781], [5.648, 4.229, 20.223], [7.28, 3.021, 19.758], [9.272, 3.888, 20.048], [9.148, 5.893, 23.859], [0.399, 1.788, 23.429], [5.652, 9.706, 22.323], [7.115, 9.397, 18.34], [5.65, 5.897, 23.855], [5.631, 9.452, 20.26], [9.019, 9.461, 20.168], [2.418, 6.903, 19.293], [7.403, 0.32, 22.031], [5.65, 3.083, 23.803], [9.151, 3.08, 23.811], [2.149, 9.709, 22.32], [2.147, 8.336, 23.792], [0.399, 8.296, 21.839], [7.401, 7.042, 23.428], [0.399, 0.323, 22.033], [9.15, 4.452, 22.337], [7.41, 3.043, 21.85], [5.646, 8.338, 23.798], [3.852, 9.532, 18.413], [3.901, 8.297, 21.84], [0.037, 8.684, 18.168], [2.226, 0.296, 18.768], [3.831, 1.529, 18.25], [0.266, 8.842, 12.319], [6.817, 8.636, 16.369], [0.129, 1.12, 18.891], [7.405, 8.292, 21.842], [3.899, 5.569, 22.043], [5.762, 10.496, 16.488], [3.904, 0.323, 22.036], [5.65, 4.457, 22.334], [2.152, 3.083, 23.803], [9.06, 6.809, 20.183], [5.617, 1.792, 19.963], [2.25, 1.75, 20.155], [0.398, 7.044, 23.425], [6.225, 5.151, 16.0], [4.0, 8.095, 19.761], [9.149, 0.636, 23.849], [1.353, 3.351, 17.703], [7.402, 5.569, 22.042], [2.147, 4.456, 22.332], [3.902, 3.045, 21.846], [10.223, 5.845, 15.893], [1.541, 2.203, 15.816], [7.468, 4.504, 18.36], [3.953, 7.259, 15.039], [2.027, 9.314, 20.19], [8.946, 5.544, 18.776], [6.658, 4.639, 14.191], [4.439, 0.511, 15.287], [1.093, 10.444, 12.576], [0.236, 5.935, 18.508], [7.992, 7.069, 17.814], [0.447, 3.517, 14.897], [6.657, 2.673, 14.385], [4.069, 4.54, 18.183], [8.783, 9.636, 16.521], [2.591, 4.357, 12.439], [3.393, 2.053, 15.515], [5.571, 0.318, 18.574], [1.506, 0.275, 16.848], [0.041, 1.337, 12.154], [5.136, 8.32, 11.98], [7.217, 7.883, 13.5]]}, "structure_after_r2SCAN": {"cell_angstrom": [10.5, 10.5, 29.0], "elements": "O O O O O Si Si O Si Si Si Si O O O O O O Si O O O Si O Si Si O Si Si O O O O O O Si O O O O Si O O O O Si Si Si O O O Si Si Si O O O O O O O Si O O O Si O O Si Si O O Hf Hf O Hf Hf O Hf O O O O O Hf O O O O Hf O O Hf Hf Hf Hf Hf O Hf O O Hf Hf O O O O O O O O Hf O O Hf O Hf O O O O O Hf O O Hf O O O O O Hf O O O O Hf O Hf O O O Hf O O Zr O Zr O Ga Zr Ga Ga O O O O O O O O Zr O O O Ga", "tags": "1110001010101101001111000100110001011100111010110101001111011100011100002121211222111211111221211111222121112222222222212111111221222111211212221111111111111111111111", "positions_angstrom": [[7.241, 0.624, 9.51], [1.012, 8.046, 9.186], [8.194, 8.707, 12.347], [3.056, 2.138, 5.263], [9.836, 2.84, 7.556], [6.588, 8.017, 8.513], [9.517, 8.582, 11.441], [6.633, 6.939, 7.309], [2.607, 8.23, 9.189], [5.746, 5.693, 6.821], [5.869, 2.037, 13.194], [9.728, 3.36, 6.002], [9.376, 9.802, 10.376], [5.0, 0.837, 13.75], [7.892, 8.933, 8.358], [3.074, 7.734, 13.396], [4.562, 0.267, 6.43], [6.863, 2.815, 7.496], [5.751, 6.933, 11.396], [1.386, 6.019, 10.892], [6.628, 1.502, 11.9], [6.42, 7.264, 9.961], [1.737, 2.535, 6.097], [1.404, 1.349, 7.173], [3.181, 6.99, 6.676], [0.413, 6.655, 9.763], [0.522, 5.616, 8.505], [4.098, 9.515, 7.297], [10.207, 2.322, 10.999], [8.151, 7.624, 15.201], [2.936, 9.624, 8.449], [5.341, 8.984, 8.186], [10.031, 4.957, 6.127], [0.233, 3.784, 11.443], [1.696, 6.51, 6.275], [1.175, 4.926, 12.042], [3.129, 8.116, 10.678], [5.287, 7.357, 17.014], [3.284, 7.019, 8.311], [5.412, 4.876, 8.182], [3.534, 8.671, 12.132], [0.495, 1.816, 9.66], [4.636, 5.736, 11.353], [1.871, 3.975, 6.865], [5.169, 3.52, 12.75], [6.883, 3.196, 5.901], [10.21, 4.933, 14.62], [1.691, 9.8, 15.595], [3.531, 8.483, 6.174], [0.513, 5.579, 13.369], [0.426, 2.668, 5.141], [4.162, 4.817, 12.607], [5.512, 3.273, 8.296], [0.095, 1.511, 8.129], [9.575, 7.152, 10.568], [6.758, 6.345, 12.612], [1.236, 0.444, 14.529], [8.654, 4.791, 14.237], [6.562, 4.777, 5.772], [2.916, 10.142, 12.32], [8.618, 2.551, 10.626], [8.495, 10.193, 9.104], [9.449, 0.382, 8.031], [4.343, 6.039, 6.096], [8.344, 2.953, 5.294], [7.122, 1.931, 10.434], [5.904, 2.852, 9.819], [4.551, 5.558, 14.031], [0.892, 5.282, 6.967], [4.426, 1.811, 6.054], [4.299, 2.592, 7.477], [5.72, 2.302, 5.206], [7.327, 1.667, 23.571], [0.566, 2.87, 19.795], [2.074, 0.523, 23.99], [2.111, 5.281, 17.995], [3.826, 1.674, 23.57], [5.588, 6.851, 19.631], [0.408, 7.59, 19.9], [2.071, 5.777, 23.998], [0.324, 2.927, 21.992], [9.074, 8.216, 23.94], [5.765, 8.336, 14.675], [0.823, 8.479, 15.592], [3.86, 2.956, 19.822], [5.579, 0.523, 23.994], [3.288, 9.468, 15.537], [2.792, 6.222, 16.455], [2.089, 4.19, 20.266], [9.001, 10.342, 18.501], [7.654, 1.353, 18.75], [0.322, 5.452, 22.183], [3.822, 6.927, 23.568], [9.753, 7.696, 16.476], [9.075, 9.584, 22.461], [5.719, 5.556, 17.854], [7.339, 7.93, 19.895], [5.56, 4.128, 20.393], [7.198, 2.956, 19.903], [9.197, 3.802, 20.199], [9.072, 5.775, 24.001], [0.324, 1.67, 23.571], [5.576, 9.588, 22.465], [7.043, 9.316, 18.458], [5.574, 5.779, 23.997], [5.564, 9.359, 20.401], [8.941, 9.371, 20.305], [2.356, 6.829, 19.401], [7.327, 0.202, 22.173], [5.574, 2.965, 23.945], [9.075, 2.962, 23.953], [2.073, 9.59, 22.462], [2.071, 8.218, 23.934], [0.323, 8.178, 21.981], [7.325, 6.924, 23.57], [0.323, 0.205, 22.175], [9.074, 4.334, 22.478], [7.334, 2.924, 21.992], [5.57, 8.219, 23.94], [3.789, 9.438, 18.544], [3.825, 8.179, 21.982], [-0.004, 8.635, 18.309], [2.148, 0.212, 18.89], [3.75, 1.446, 18.386], [0.349, 8.84, 12.304], [6.783, 8.638, 16.441], [0.057, 1.054, 19.015], [7.329, 8.174, 21.984], [3.823, 5.451, 22.185], [5.709, 10.482, 16.619], [3.828, 0.205, 22.178], [5.574, 4.339, 22.475], [2.076, 2.964, 23.945], [8.991, 6.727, 20.317], [5.538, 1.712, 20.087], [2.163, 1.663, 20.276], [0.322, 6.926, 23.567], [6.221, 4.968, 16.087], [3.929, 8.014, 19.901], [9.073, 0.518, 23.991], [1.303, 3.307, 17.829], [7.326, 5.451, 22.184], [2.071, 4.337, 22.474], [3.826, 2.927, 21.988], [10.305, 5.861, 15.952], [1.506, 2.182, 15.91], [7.373, 4.468, 18.532], [3.943, 7.273, 15.088], [1.96, 9.226, 20.331], [8.877, 5.488, 18.89], [6.708, 4.634, 14.229], [4.413, 0.528, 15.397], [1.131, 10.452, 12.61], [0.176, 5.862, 18.633], [7.975, 7.007, 17.937], [0.45, 3.522, 14.98], [6.841, 2.665, 14.33], [4.008, 4.479, 18.317], [8.734, 9.597, 16.665], [2.644, 4.346, 12.469], [3.366, 2.057, 15.664], [5.502, 0.239, 18.708], [1.461, 0.249, 16.951], [0.056, 1.324, 12.194], [5.172, 8.341, 12.018], [7.236, 7.893, 13.568]]}, "run_times": ["melt and quench of 2 cells with the learned potential PET-MAD, 64 runs (166 atoms): 2,154 to 4,766 s each on 4 vCPUs (AMD EPYC, Intel Xeon).", "r²SCAN relaxation, 128 runs (166 atoms): 99 to 749 s each on 16 vCPUs (AMD EPYC, Intel Xeon).", "HSE06 single point, 4 runs (166 atoms): 464 to 892 s each on 16 vCPUs (AMD EPYC, Intel Xeon)."]}